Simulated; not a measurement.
{"formula": "MgBeSi2P4", "space_group": "I-4", "property": "point defect", "of": {"defect": "Be vacancy"}, "method": {"name": "HSE06 supercell at one k-point, with the atoms held where r²SCAN left them after a search in PBEsol, and corrected for its size", "program": "VASP 6.6.1, with our DFT code for the band gap and the permittivities, and pydefect 0.10.1 for the correction", "known_error": "This sort of defect wasn't checked systematically, but donors' levels deeper than 0.1 eV were 0.3 eV from measured ones on average, and anion vacancies' 0.5 eV."}, "notes": ["Charges from +4 to −2 were calculated, in a supercell of 48 atoms whose images lie 10.0 Å apart. There, at one mean-value k-point, away from Γ, VASP relaxed 34 defect structures with PBEsol, and then, with r²SCAN, the best at each charge that the defect held. A relaxation stops, often at its first step in the second functional, once it is predicted to gain under 4 meV more in the first or 8 meV in the second, and that gain is counted. One that runs out of steps may have up to 50 meV left. The size correction (after Kumagai and Oba) uses a static permittivity of 10.1 to 10.4 by axis.", "At a charge of 0 or above, the vacancy's holes can bond the anions around it in many ways. So further starting structures brought those anions together, or moved one towards the empty site. The most promising new structures, if any, were also relaxed in r²SCAN, and count where it finds them clearly lower. A still lower one isn't ruled out.", "The remaining notes are on the crystal's structure and ground state.", "The gap in r²SCAN is typically 20 to 30% too narrow, by our tests."], "caution": "Some of these results are doubtful; see the notes after them.", "values": {"host_band_gap_eV": 1.98, "stable_charges": null, "transition_levels": [{"charges": "+2/+1", "above_valence_band_eV": 0.65, "below_conduction_band_eV": 1.32}, {"charges": "+1/-1", "above_valence_band_eV": null, "below_conduction_band_eV": null}, {"charges": "-1/-2", "above_valence_band_eV": 1.05, "below_conduction_band_eV": 0.93}]}, "structure": {"cell": {"a": 5.368, "c": 10.417}, "sites": [["Mg", "2a", 0, 0, 0], ["Be", "2c", 0, 0.5, 0.25], ["Si", "2b", 0, 0, 0.5], ["Si", "2d", 0, 0.5, 0.75], ["P", "8g", 0.2288, 0.2354, 0.3657]], "relaxed_in": "r²SCAN", "starting_structure": "a calculated one from the Open Quantum Materials Database"}, "ground_state": {"method": "r²SCAN", "program": "our DFT code", "energy_above_hull_meV_per_atom": 54, "magnetic_order": "none"}, "notes_on_the_results": {"notes": ["VASP then ran HSE06 on eight of the defect's structures and on the perfect cell, with the atoms held. Those are the states that were stable in r²SCAN or might become so, and the hybrid hasn't tested any other charge. The valence-band top is the perfect cell's highest level, moved by r²SCAN's step from its k-point to the true top, and the gap of 2.0 eV is HSE06's by our DFT code.", "The study in r²SCAN has these doubts. The closed shell at a charge of 0 came out unstable beside a stable open one, from whose structure it wasn't started. So a lower form or spin of it may have been missed, and its energy and levels aren't settled. That charge may be the lowest in mid-gap, so the energy there isn't settled. With the Fermi level at the valence-band top, Si on Be's site and a distant vacancy of Si together cost 1.6 eV less, so there this vacancy may turn into such a pair. With the Fermi level at the valence-band top, Mg on Be's site and a distant vacancy of Mg together cost 0.5 eV less, so there this vacancy may turn into such a pair. The hybrid ran only on its structures, so a level beside a charge of 0 isn't settled here either.", "As the Fermi level rises through the gap, the defect's charge seems to go from +2 to +1, then −1, then −2. (+2/+1) lies 0.65 eV above the valence-band top and 1.32 eV below the conduction-band bottom. (+1/−1) isn't settled, and came out 0.69 eV above the valence-band top and 1.28 eV below the conduction-band bottom. It takes more than one electron at once (negative U), and there the charge 0 lies 0.31 eV higher. (−1/−2) lies 1.05 eV above the valence-band top and 0.93 eV below the conduction-band bottom.", "Counting from the valence-band top, the study from r²SCAN's energies, in the same gap, has (+2/+1) at 0.63 eV; (+1/−1) at 0.64 eV; (−1/−2) at 1.15 eV. Not all of that study's levels are settled.", "At a charge of −2, its 4 nearest P (at first 2.23 Å away) move by under 0.05 Å on average. At a charge of −1, with one unpaired electron and 47% of the atoms' spin on one P, its 4 nearest P (at first 2.23 Å away) move by under 0.05 Å on average. At a charge of +1, with one unpaired electron and 50% of the atoms' spin on two Si, one P atom nearby moves 2.3 Å, into the empty site, and then has 3 P at 2.21 to 2.31 Å. At a charge of +2, one P atom nearby moves 2.3 Å, into the empty site, and then has 3 P at 2.21 to 2.30 Å.", "At a charge of +1 and +2 it has in effect become P on Be's site beside a vacancy of P. No barrier to that change was calculated, so a plain vacancy may persist, with other levels. Only the nearest neighbours are listed, so longer bonds may be left out."]}, "run_times": {"this_property": ["Our DFT code, r²SCAN single point (8 atoms, 75 k-points): 4 s on 4 vCPUs (Intel Xeon 6975P-C).", "Our DFT code, HSE06 single point with band energies (8 atoms, 75 k-points, bands at 4 k-points): 44 s on 16 vCPUs (Intel Xeon).", "Our DFT code, r²SCAN single point with band energies (8 atoms, 128 k-points, bands at 4 k-points): 4 s on 4 vCPUs (AMD EPYC 9R45).", "Our DFT code, r²SCAN DFPT Γ-point phonons, permittivity and Born charges with their ground state (8 atoms, 5×5×5 k-mesh, further k-points of its own for the field's response): 52 s on 4 vCPUs (Intel Xeon 6975P-C).", "pydefect, finite-size charge corrections, 45 runs: 1 to 3 s each on 4 vCPUs, summing to 2.0 min.", "Its runs, timed or not, include those on the perfect crystal, and the semilocal search for the defect's structures."]}}